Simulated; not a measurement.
{"formula": "EuAl2Ge2", "space_group": "P-3m1", "property": "optical response and colour of a metal", "method": {"name": "r²SCAN", "program": "dft", "known_error": "In our tests on 21 metals, its reflectance near 633 nm missed the measured one by 4 percentage points in the median, but by 19 to 28 in copper, TiN and AuAl₂, and in an earlier test by 38 in VN."}, "notes": ["The spectrum is that of independent particles, without local fields or spin–orbit coupling. The free electrons' damping isn't calculated, but taken as 0.1 eV. The transitions between bands are smeared by 0.1 eV, and their lifetimes, which would smooth peaks and dips, are left out.", "A reflectance is a flat surface's at normal incidence, and the colour is that of its mirror reflection in daylight. They and ε are means over polarisations. The film is free-standing and has that mean ε, and the sunlight is AM1.5G. The sphere is far smaller than the wavelength, and a value for a range is a mean over photon energy.", "These are the figures of the magnetic order that is given, and can change much with that order. The plasma energy and colour can be far off if the moments are false. r²SCAN misplaces the f levels of Eu, so the transitions from or to them are unreliable.", "The lowest plasmon is taken as the first energy at which ε₁ rises through zero with an ε₂ under 2, or under 5 if that zero is sharp. The strongest peak of energy loss can lie far higher. Over 8 eV ε₁ often grazes zero, so the plasmon can be many eV wide, and another zero could have counted. Its energy hasn't been tested against measurement.", "The remaining notes are on the crystal's structure and ground state.", "r²SCAN puts Eu's filled 4f levels too high, which narrows the gap of a compound of divalent Eu or closes it, and its volume can be 5% too small.", "r²SCAN can choose the wrong magnetic order in a metal."], "caution": "The crystal's structure or ground state is in some doubt; see the notes after the results.", "structure": {"cell": {"a": 4.217, "c": 7.186}, "sites": [["Eu", "1a", 0, 0, 0], ["Al", "2d", "1/3", "2/3", 0.3709], ["Ge", "2d", "1/3", "2/3", 0.7339]], "relaxed_in": "r²SCAN", "starting_structure": "a measured one from the Crystallography Open Database"}, "values": {"unscreened_plasma_energy_of_free_electrons_eV": 2.26, "least_unscreened_plasma_energy_over_polarisations_eV": 1.38, "polarisation_of_plasmon_and_onset": "across c", "lowest_plasmon_eV": 14.42, "interband_onset_eV": null, "reflectance_percent": {"450 nm": 48, "550 nm": 41, "633 nm": 41, "650 nm": 41}, "permittivity_at_633_nm": {"ε1": 13, "ε2": 11}, "interband_ε2": {"0.5 eV": 12, "0.75 eV": 8.5, "1 eV": 9.4, "1.25 eV": 5.7, "1.5 eV": 8.7, "2 eV": 11, "3 eV": 22, "5 eV": 15}, "colour_CIELAB": {"L*": 70, "a*": 1, "b*": -7, "C*": 7}, "sunlight_absorbed_by_an_opaque_piece_percent": 59, "daylight_through_a_10_nm_film_percent": 32, "width_of_hyperbolic_range_eV": 0.0, "absorption_of_a_small_sphere_in_water_um2_per_um3": {"400 to 700 nm": 6.9, "700 to 1350 nm": 3.6}, "mean_interband_ε2_from_800_to_2500_nm": 8.3}, "ground_state": {"method": "r²SCAN", "program": "dft", "energy_above_hull_meV_per_atom": 0, "magnetic_order": "ferromagnetic", "kind_of_order_is_decided_in_this_method": false}, "notes_on_the_results": {"notes": ["The free electrons' plasma energy is 2.26 eV (2.6 across c and 1.4 along c). The plasmon is given for light polarised across c, where the crystal conducts best. That polarisation's ε₁ first rises through zero at 0.71 eV, but with an ε₂ of 11 that is too damped to count as a plasmon. The lowest zero that is sharp, or has little loss, is the plasmon at 14.42 eV.", "Up to 8 eV, the mean ε₂ of the transitions between bands has a local peak of 23 at 3.1 eV. For light polarised across c, the ε₂ of the transitions between bands is already over 1 at 0.3 eV, the lowest energy that is looked at, so no onset is given. A clear window, in which it stays under 1 just above the plasmon, is looked for only where the plasmon lies under 5 eV.", "At 633 nm, depending on the polarisation, it reflects 38% across c and 45% along c, a contrast of 6 points by the unrounded values.", "Between 0.5 and 5 eV, a small sphere of it in water absorbs with its most prominent peak at 0.72 eV, where its cross-section for each volume is 4.7 μm² per μm³ and ε is 0.48 + 10i for the polarisation that absorbs most. By 5 eV that cross-section has risen further, to 34. The sphere's plasmon needs ε₁ near −3.5 and a small ε₂.", "From 3.91 eV to 4.67 eV, ε₁ is negative for one polarisation and positive for another, and that is the widest of several such stretches. But to count as hyperbolic it has to be larger in size than ε₂ in both, and no such range is 0.05 eV wide. Within that stretch it comes nearest at 4.36 eV, where ε is −3.7 + 17i across c and 3.9 + 18i along c.", "The remaining notes are on the crystal's structure and ground state.", "The magnetic order is undecided, since the lowest states are too close to rank with confidence."]}, "run_times": {"this_property": ["r²SCAN single point with independent-particle optics (5 atoms, 1,176 k-points, 44 empty bands, spin-polarised): 81 min on 4 vCPUs (Intel Xeon)."]}}